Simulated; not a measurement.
{"formula": "Ni5GaB", "space_group": "P4/mmm", "property": "electric field gradients and quadrupole couplings", "method": {"name": "r²SCAN", "program": "our DFT code", "known_error": "In our tests on 74 crystals, none a known magnet or with a U, 83 quadrupole couplings lay typically 10% from the measured ones, but small ones can be far off, and in four salts with nearly degenerate d orbitals Fe's Mössbauer splittings were mostly 1.6 to 3 times too large."}, "notes": ["The gradients are for atoms at rest. Vzz is the tensor's principal value of largest size. A coupling is the size of eQVzz/h, for the isotope's tabulated quadrupole moment Q (Stone, IAEA, INDC(NDS)-0833, 2021). A site's number counts its element's sites in the structure's order.", "The gradients are those of the magnetic state, whose order, uneven filling of the orbitals or slight distortion can give a site a gradient or an asymmetry that the structure's symmetry forbids. Where it makes a site's atoms differ, the largest is given. An NQR line leaves out the hyperfine field of that order, which would split it."], "caution": "Some of these results are doubtful; see the notes after them.", "structure": {"cell": {"a": 3.463, "c": 6.028}, "sites": [["Ni", "1a", 0, 0, 0], ["Ni", "4i", 0, 0.5, 0.3046], ["Ga", "1c", 0.5, 0.5, 0], ["B", "1b", 0, 0, 0.5]], "relaxed_in": "r²SCAN", "starting_structure": "a calculated one from the Alexandria database"}, "values": {"sites": {"Ni1": {"Vzz_1e21_V_per_m2": -4.79, "asymmetry": 0.0, "isotope": "61Ni", "quadrupole_coupling_size_MHz": 18.7, "highest_NQR_line_MHz": 9.37}, "Ni2": {"Vzz_1e21_V_per_m2": -1.12, "asymmetry": 0.1, "isotope": "61Ni", "quadrupole_coupling_size_MHz": 4.4, "highest_NQR_line_MHz": 2.2}, "Ga": {"Vzz_1e21_V_per_m2": -0.58, "asymmetry": 0.0, "Vzz_axis": "along c", "isotope": "69Ga", "quadrupole_coupling_size_MHz": 2.4, "highest_NQR_line_MHz": 1.2}, "B": {"Vzz_1e21_V_per_m2": 0.28, "asymmetry": 0.0, "isotope": "11B", "quadrupole_coupling_size_MHz": 0.273, "highest_NQR_line_MHz": 0.137}}}, "ground_state": {"method": "r²SCAN", "program": "our DFT code", "energy_above_hull_meV_per_atom": 69, "magnetic_order": "ferromagnetic"}, "notes_on_the_results": {"notes": ["By Löwdin's projections, Ga's p orbital along the axis of Vzz holds 0.94 electrons, and the two across it 0.87 each on average. These counts move charge from anions to cations, so they compare only between sites with like neighbours, and to about 0.03 electron. In our tests an imbalance of under 0.2 electron followed the gradient poorly.", "The gradient at Ni1 and Ni2 is less sure than the known error says. In our repeats of gradients over 0.3 × 10²¹ V/m² that passed our other checks, our DFT code's and VASP's sizes differed by over a quarter at 17 of 48 sites of Ni and 12 of 44 of Ir, against 4% of all others.", "At Ni1, Ni2 and B, a coarser mesh of k-points may change the gradient by up to a quarter, or by 0.04 × 10²¹ V/m² where it is small.", "The remaining notes are on the crystal's structure and ground state.", "DFT often gives a metal weak moments that the real one lacks, so this one's may not be real."]}, "run_times": {"this_property": ["Our DFT code, r²SCAN single point with electric field gradients, 2 runs (7 atoms, spin-polarised): 25 s (2,592 k-points) and 46 s (5,202 k-points) on 16 vCPUs (AMD EPYC).", "Our DFT code, r²SCAN single point (7 atoms, 1,152 k-points, spin-polarised): 63 s on 4 vCPUs (AMD EPYC).", "Together these used 23 vCPU-minutes."]}}